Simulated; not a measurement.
{"formula": "Bi2S2ICl", "space_group": "Pmm2", "property": "spin–orbit splittings at the band edges", "method": {"name": "r²SCAN with spin–orbit coupling", "program": "dft", "known_error": "In our tests on 11 semiconductors with no atom heavier than tellurium, r²SCAN's split-off energies were typically 5% under the measured ones (in Carrier and Wei, arXiv:cond-mat/0403409), while its gaps are usually too narrow, and its spin splittings have had only one test against measurement (Sakano et al., arXiv:1205.3005)."}, "notes": ["The bands, and so the gap, were made self-consistent with spin–orbit coupling, with no atom moved.", "Coordinates of k are in the reciprocal axes of the conventional cell.", "The remaining notes are on the crystal's structure and ground state.", "Without spin–orbit coupling, the gap in r²SCAN+rVV10 of a compound of Pb, Bi or Po can be far wider than the real one, as it is in PbTe and Bi₂Te₃.", "With spin–orbit coupling a gap in r²SCAN+rVV10 is usually too narrow, so it needn't be nearer the real one than the gap without."], "caution": "The crystal's structure or ground state is in some doubt; see the notes after the results.", "values": {"r²SCAN_gap_without_the_coupling_eV": 1.54, "r²SCAN_gap_with_the_coupling_eV": 0.75, "valence_top_at": "near k = (0.15, 0.5, 0.5)", "conduction_bottom_at": "near k = (0, 0.38, 0)", "valence_spin_splitting_meV": 220, "conduction_spin_splitting_meV": 270}, "structure": {"cell": {"a": 4.15, "b": 5.547, "c": 8.172}, "sites": [["Bi", "1a", 0, 0, 0], ["Bi", "1d", 0.5, 0.5, 0.2837], ["S", "1b", 0, 0.5, 0.0519], ["S", "1c", 0.5, 0, 0.231], ["I", "1b", 0, 0.5, 0.5613], ["Cl", "1c", 0.5, 0, 0.774]], "relaxed_in": "r²SCAN+rVV10", "starting_structure": "a calculated one, made by putting other elements into a structure from the Materials Project or the Crystallography Open Database and relaxing it with the learned potential PET-OMat"}, "ground_state": {"method": "r²SCAN+rVV10", "program": "dft", "energy_above_hull_meV_per_atom": 57, "magnetic_order": "none"}, "notes_on_the_results": {"notes": ["Without the coupling, neither edge is a threefold level that lies clear of the other bands, so no split-off energy is given.", "Spins at the valence edge: the band's two branches lie 218 meV apart, with their spins along [0 1 0]. The edge is a valley away from the k-points at which time reversal makes them meet, so it has no linear coefficient. Of such points the band comes nearest to the edge at the zone-boundary point k = (0, 0.5, 0.5), 219 meV lower, near which its branches part by 2αk, with α of 0.95 eV Å along [1 0 0], 0.51 along [0 1 0], and next to nothing at right angles to both.", "Spins at the conduction edge: the band's two branches lie 269 meV apart. The edge lies 0.142 Å⁻¹ from the zone-boundary point k = (0, 0.5, 0), where time reversal makes them meet, and 491 meV lower than the band there. That is more than the splitting, so the edge has been moved by something else, and no linear coefficient describes it. Close to that point the band's branches part by 2αk, with α of 3.59 eV Å along [0 1 0], 0.41 along [1 0 0], and next to nothing at right angles to both, which doesn't count as the edge's.", "The remaining notes are on the crystal's structure and ground state.", "The crystal's relaxation moved far from the starting structure."]}, "run_times": {"this_property": ["r²SCAN single point, 2 runs (6 atoms): 4 s (48 k-points) and 8 s (210 k-points) on 4 vCPUs (AMD EPYC).", "r²SCAN single point with band energies, 2 runs (6 atoms, 48 k-points): 7 s (bands at 37 k-points) and 8 s (bands at 89 k-points) on 4 vCPUs (AMD EPYC).", "r²SCAN+SOC single point with band energies (6 atoms, 48 k-points, with a search for the band edges over many further k-points): 13 s on 16 vCPUs (AMD EPYC).", "Together these used 5.3 vCPU-minutes."]}}